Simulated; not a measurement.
{"formula": "CuScO2", "space_group": "P6_3/mmc", "property": "self-trapping of a carrier as a small polaron", "of": {"carrier": "hole"}, "method": {"name": "r²SCAN supercell at one k-point, searched from several distortions in PBEsol, with the carrier's self-interaction avoided by taking its energy from an orbital of the distorted, neutral cell and its forces from a run with a twentieth of it", "program": "VASP 6.6.1, with our DFT code for the permittivities", "known_error": "In 34 cases in oxides and halides, of which only three were free holes, it agreed with measurement on whether a carrier traps itself."}, "notes": ["A starting distortion around a single atom was calculated for Cu and O, and for no other element.", "The remaining notes are on the crystal's structure and ground state.", "r²SCAN binds monovalent Cu in oxides too weakly against divalent Cu and the metal, by about 0.1 eV for each Cu atom in our test against measurement. So it makes Cu₂O unstable against CuO and Cu, though the real one is stable.", "r²SCAN puts Cu's and Ag's filled d levels too high, so such a compound's gap is typically 0.8 to 1.5 eV too narrow, and can close."], "structure": {"cell": {"a": 3.216, "c": 11.351}, "sites": [["Cu", "2c", "1/3", "2/3", 0.25], ["Sc", "2a", 0, 0, 0], ["O", "4f", "1/3", "2/3", 0.0895]], "relaxed_in": "r²SCAN", "starting_structure": "a measured one from the Crystallography Open Database"}, "values": {"trapping_energy_eV": 0.0}, "ground_state": {"method": "r²SCAN", "program": "our DFT code", "energy_above_hull_meV_per_atom": 12, "magnetic_order": "none"}, "notes_on_the_results": {"notes": ["The supercell has 72 atoms, and its images lie 9.6 Å apart. In that cell, at one mean-value k-point, away from Γ, VASP relaxed four starting distortions with PBEsol, in which none bound the hole, and then the likeliest of them with r²SCAN. In r²SCAN, at that k-point, the undistorted cell's highest filled orbital is 91% on Cu and 7% on O, counting only what lies within spheres about the atoms.", "No self-trapped hole was found. From the likeliest starting structure it spread too far to count as localised in both functionals, even when the forces that it exerts on the atoms were artificially increased. So the trapping energy is given as 0. A large polaron, wider than the cell, isn't ruled out."]}, "run_times": {"this_property": ["Our DFT code, r²SCAN single point (8 atoms, 98 k-points): 5 s on 4 vCPUs (AMD EPYC).", "Our DFT code, r²SCAN DFPT Γ-point phonons, permittivity and Born charges with their ground state (8 atoms, 243 k-points, further k-points of its own for the field's response): 18 s on 16 vCPUs (AMD EPYC).", "pydefect, finite-size charge corrections: 2 s on 4 vCPUs (Intel Xeon)."]}}